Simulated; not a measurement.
{"formula": "RhIrZnSi", "space_group": "F-43m", "property": "Mössbauer parameters", "of": {"nucleus": "193Ir"}, "method": {"name": "r²SCAN", "program": "dft", "known_error": "In our tests its isomer shifts missed 7 measured ones by 0.12 mm/s on average, of a range of 2.5, but none was in an alloy."}, "notes": ["The parameters are for atoms at rest. They are calculated with harder PAW data than usual. Velocities are for the γ ray of 73 keV.", "The isomer shift is against Ir metal, from the density at the nucleus by a straight line that is fitted to the measured shifts of 7 sites. So few sites make the known error itself unsure, and five of them are complex ions, which we calculated in salts of our own choice.", "The values leave out spin–orbit coupling."], "values": {"sites": {"Ir": {"isomer_shift_mm_per_s": -0.89, "quadrupole_splitting_mm_per_s": 0}}}, "structure": {"cell": {"a": 5.917}, "sites": [["Rh", "4a", 0, 0, 0], ["Ir", "4b", 0.5, 0.5, 0.5], ["Zn", "4c", 0.25, 0.25, 0.25], ["Si", "4d", 0.75, 0.75, 0.75]], "relaxed_in": "r²SCAN", "starting_structure": "a calculated one from the Alexandria database"}, "ground_state": {"method": "r²SCAN", "program": "dft", "energy_above_hull_meV_per_atom": 77, "magnetic_order": "none"}, "notes_on_the_results": {"notes": ["By Löwdin's projections, Ir's d orbitals hold 8.32 electrons. These counts move charge from anions to cations, so they compare only between sites with like neighbours, and to about 0.03 electron."]}, "run_times": {"this_property": ["r²SCAN single point with electric field gradients, 2 runs (4 atoms, 800 eV cutoff): 38 s (20×20×20 k-mesh) and 86 s (27×27×27 k-mesh) on 4 vCPUs (AMD EPYC).", "r²SCAN single point (4 atoms, 16×16×16 k-mesh): 11 s on 4 vCPUs (AMD EPYC).", "Together these used 9.0 vCPU-minutes."]}}